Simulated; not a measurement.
{"formula": "Ge(NH3)2F4", "space_group": "P2_1/c", "property": "band gap", "method": {"name": "HSE06, without phonons or spin–orbit coupling, but for the values that name the coupling", "program": "dft", "known_error": "In our tests on crystals of molecules or rare-gas atoms, HSE06's gap was 2 to 4.6 eV narrower than our G₀W₀'s and 3.8 narrower than one measured band gap, though 0.3 above one edge of absorption."}, "notes": ["HSE06's band edges were sought on its k-mesh, at points where the ground state's bands lie at or near their edges, and where its own levels pointed to a narrower gap. So a place that symmetry doesn't fix is usually taken from those bands, and is only rough.", "Coordinates of k are in the reciprocal axes of the conventional cell."], "values": {"band_gap_eV": 8.05, "gap_type": "indirect", "valence_top_at": "near k = (0.17, 0, 0.33)", "conduction_bottom_at": "Γ", "least_direct_gap_eV": 8.12, "least_direct_gap_at": "Γ", "band_gap_with_spin_orbit_eV": 8.05}, "structure": {"cell": {"a": 5.044, "b": 7.233, "c": 6.466, "beta": 98.59}, "sites": [["Ge", "2a", 0, 0, 0], ["N", "4e", 0.2485, 0.0412, 0.2586], ["H", "4e", 0.2056, 0.5534, 0.8666], ["H", "4e", 0.232, 0.1727, 0.3134], ["H", "4e", 0.4403, 0.0194, 0.2294], ["F", "4e", 0.1186, 0.736, 0.5026], ["F", "4e", 0.2567, 0.073, 0.8471]], "relaxed_in": "r²SCAN+rVV10", "starting_structure": "a guess, made by putting other elements into another crystal's structure, and relaxing or resizing it with learned potentials"}, "ground_state": {"method": "r²SCAN+rVV10", "program": "dft", "energy_above_hull_meV_per_atom": 0, "band_gap_eV": 6.68, "magnetic_order": "none"}, "notes_on_the_results": {"notes": ["Spin–orbit coupling doesn't change the gap in r²SCAN on this structure, and so is taken not to change HSE06's."]}, "run_times": {"this_property": ["HSE06 single point with band energies (26 atoms, 24 k-points, bands at 5 k-points): 22 s on 16 vCPUs (Intel Xeon).", "r²SCAN single point (26 atoms, 40 k-points): 12 s on 4 vCPUs (Intel Xeon).", "r²SCAN single point (26 atoms, 168 k-points): 13 s on 16 vCPUs (Intel Xeon).", "r²SCAN single point with band energies (26 atoms, 40 k-points, bands at 102 k-points): 6 s on 16 vCPUs (Intel Xeon).", "r²SCAN single point with band energies (26 atoms, 40 k-points, bands at 5 k-points): 12 s on 4 vCPUs (Intel Xeon).", "r²SCAN+SOC single point with band energies (26 atoms, 40 k-points, with a search for the band edges over many further k-points): 24 s on 16 vCPUs (Intel Xeon).", "Together these used 19 vCPU-minutes.", "Of these, the runs added for a study of the band edges with spin–orbit coupling (methods run: r²SCAN, r²SCAN+SOC) used 13 vCPU-minutes.", "A calculation may also rest on runs that weren't added for it."]}}